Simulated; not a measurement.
{"formula": "Pd8Se", "space_group": "I4/mmm", "property": "optical response and colour of a metal", "method": {"name": "r²SCAN", "program": "dft", "known_error": "In our tests on 21 metals, its reflectance near 633 nm missed the measured one by 4 percentage points in the median, but by 19 to 28 in copper, TiN and AuAl₂, and in an earlier test by 38 in VN."}, "notes": ["The spectrum is that of independent particles, without local fields or spin–orbit coupling. The free electrons' damping isn't calculated, but taken as 0.1 eV. The transitions between bands are smeared by 0.1 eV, and their lifetimes, which would smooth peaks and dips, are left out.", "A reflectance is a flat surface's at normal incidence, and the colour is that of its mirror reflection in daylight. They and ε are means over polarisations. The film is free-standing and has that mean ε, and the sunlight is AM1.5G. The sphere is far smaller than the wavelength, and a value for a range is a mean over photon energy.", "The lowest plasmon is taken as the first energy at which ε₁ rises through zero with an ε₂ under 2, or under 5 if that zero is sharp. The strongest peak of energy loss can lie far higher. Over 8 eV ε₁ often grazes zero, so the plasmon can be many eV wide, and another zero could have counted. Its energy hasn't been tested against measurement."], "values": {"unscreened_plasma_energy_of_free_electrons_eV": 3.96, "least_unscreened_plasma_energy_over_polarisations_eV": 3.77, "polarisation_of_plasmon_and_onset": "along c", "lowest_plasmon_eV": 23.59, "interband_onset_eV": null, "reflectance_percent": {"450 nm": 64, "550 nm": 69, "633 nm": 73, "650 nm": 74}, "permittivity_at_633_nm": {"ε1": -17, "ε2": 19}, "interband_ε2": {"0.5 eV": 123, "0.75 eV": 104, "1 eV": 96, "1.25 eV": 52, "1.5 eV": 30, "2 eV": 18, "3 eV": 9.7, "5 eV": 4.6}, "plasmonic_quality_−ε1/ε2_at_633_nm": 0.9, "colour_CIELAB": {"L*": 87, "a*": 0, "b*": 5, "C*": 5}, "sunlight_absorbed_by_an_opaque_piece_percent": 26, "daylight_through_a_10_nm_film_percent": 23, "width_of_hyperbolic_range_eV": 0.0, "absorption_of_a_small_sphere_in_water_um2_per_um3": {"400 to 700 nm": 16, "700 to 1350 nm": 2.3}, "mean_interband_ε2_from_800_to_2500_nm": 80}, "structure": {"cell": {"a": 8.33, "c": 3.933}, "sites": [["Pd", "8h", 0.3324, 0.3324, 0], ["Pd", "8i", 0.3336, 0, 0], ["Se", "2a", 0, 0, 0]], "relaxed_in": "r²SCAN", "starting_structure": "a calculated one from the Alexandria database"}, "ground_state": {"method": "r²SCAN", "program": "dft", "energy_above_hull_meV_per_atom": 75, "magnetic_order": "none"}, "notes_on_the_results": {"notes": ["The free electrons' plasma energy is 3.96 eV (3.8 across c and 4.3 along c). The plasmon is given for light polarised along c, where the crystal conducts best. That polarisation's ε₁ first rises through zero at 0.70 eV, but with an ε₂ of 85 that is too damped to count as a plasmon. The lowest zero that is sharp, or has little loss, is the plasmon at 23.59 eV.", "For light polarised along c, the ε₂ of the transitions between bands is already over 1 at 0.3 eV, the lowest energy that is looked at, so no onset is given. A clear window, in which it stays under 1 just above the plasmon, is looked for only where the plasmon lies under 5 eV.", "At 633 nm, depending on the polarisation, it reflects 74% across c and 71% along c, a contrast of 3 points.", "The absorption of a small sphere of it in water has no strong, clear peak between 0.5 and 5 eV, but rises to 112 μm² per μm³ by 5 eV. The sphere's plasmon needs ε₁ near −3.5 and a small ε₂.", "From 6.41 eV to 6.79 eV, ε₁ is negative for one polarisation and positive for another, and that is the widest of several such stretches. But to count as hyperbolic it has to be larger in size than ε₂ in both, and no such range is 0.05 eV wide. Within that stretch it comes nearest at 6.50 eV, where ε is 0.19 + 3.1i across c and −0.19 + 3.3i along c."]}, "run_times": {"this_property": ["r²SCAN single point with independent-particle optics (9 atoms, 648 k-points, 82 empty bands): 49 min on 4 vCPUs (AMD EPYC)."]}}